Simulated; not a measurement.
{"formula": "Zr2NiGe2", "space_group": "C2/m", "property": "electric field gradients and quadrupole couplings", "method": {"name": "r²SCAN", "program": "our DFT code", "known_error": "In our tests on 74 crystals, 83 quadrupole couplings of various elements lay typically 10% from the measured ones, and within 25% four times in five, though small ones can be far off."}, "notes": ["The gradients are for atoms at rest. Vzz is the tensor's principal value of largest size. A coupling is the size of eQVzz/h, for the isotope's tabulated quadrupole moment Q (Stone, IAEA, INDC(NDS)-0833, 2021). A site's number counts its element's sites in the structure's order.", "The gradient at Ni is less sure than the known error says. In our repeats of gradients over 0.3 × 10²¹ V/m² that passed our other checks, our DFT code's and VASP's sizes differed by over a quarter at 17 of 48 sites of Ni and 12 of 44 of Ir, against 4% of all others."], "caution": "Some of these results are doubtful; see the notes after them.", "values": {"sites": {"Zr1": {"Vzz_1e21_V_per_m2": -2.51, "asymmetry": 0.18, "isotope": "91Zr", "quadrupole_coupling_size_MHz": 10.7, "highest_NQR_line_MHz": 3.18}, "Zr2": {"Vzz_1e21_V_per_m2": 3.03, "asymmetry": 0.47, "isotope": "91Zr", "quadrupole_coupling_size_MHz": 12.9, "highest_NQR_line_MHz": 3.72}, "Ni": {"Vzz_1e21_V_per_m2": -1.86, "asymmetry": 0.81, "isotope": "61Ni", "quadrupole_coupling_size_MHz": 7.28, "highest_NQR_line_MHz": 4.02}, "Ge1": {"Vzz_1e21_V_per_m2": 11.0, "asymmetry": 0.25, "Vzz_axis": "along a", "isotope": "73Ge", "quadrupole_coupling_size_MHz": 52.1, "highest_NQR_line_MHz": 8.64}, "Ge2": {"Vzz_1e21_V_per_m2": 7.87, "asymmetry": 0.11, "Vzz_axis": "towards a neighbouring Ge", "isotope": "73Ge", "quadrupole_coupling_size_MHz": 37.3, "highest_NQR_line_MHz": 6.21}}}, "structure": {"cell": {"a": 9.91, "b": 3.953, "c": 9.698, "beta": 117.51}, "sites": [["Zr", "4i", 0.0017, 0, 0.1731], ["Zr", "4i", 0.1866, 0, 0.6056], ["Ni", "4i", 0.2839, 0, 0.1562], ["Ge", "4i", 0.3483, 0, 0.9376], ["Ge", "4i", 0.4734, 0, 0.6193]], "relaxed_in": "r²SCAN", "starting_structure": "a calculated one, made by putting other elements into a structure from the Materials Project or the Crystallography Open Database and relaxing it with the learned potential PET-OMat"}, "ground_state": {"method": "r²SCAN", "program": "our DFT code", "energy_above_hull_meV_per_atom": 18, "magnetic_order": "none"}, "notes_on_the_results": {"notes": ["By Löwdin's projections, Ge1's p orbital along the axis of Vzz holds 0.94 electrons, and the two across it 1.13 each on average; Ge2's p orbital along the axis of Vzz holds 0.94 electrons, and the two across it 1.12 each on average. These counts move charge from anions to cations, so they compare only between sites with like neighbours, and to about 0.03 electron. In our tests an imbalance of under 0.2 electron followed the gradient poorly.", "At Zr1, Zr2 and Ni, a coarser mesh of k-points may change the gradient by up to a quarter, or by 0.04 × 10²¹ V/m² where it is small.", "Where the asymmetry is near 1, Vzz's sign and axis say little."]}, "run_times": {"this_property": ["Our DFT code, r²SCAN single point with electric field gradients, 2 runs (10 atoms): 31 s (1,200 k-points) and 71 s (2,688 k-points) on 16 vCPUs (AMD EPYC).", "Our DFT code, r²SCAN single point (10 atoms, 540 k-points): 13 s on 16 vCPUs (AMD EPYC).", "Together these used 31 vCPU-minutes."]}}